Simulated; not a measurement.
{"formula": "Ta2RuSi2", "space_group": "P4/mbm", "property": "electric field gradients and quadrupole couplings", "method": {"name": "r²SCAN", "program": "dft", "known_error": "In our tests on 74 crystals, 83 quadrupole couplings of various elements lay typically 10% from the measured ones, and within 25% four times in five, though small ones can be far off."}, "notes": ["The gradients are for atoms at rest. Vzz is the tensor's principal value of largest size. A coupling is the size of eQVzz/h, for the isotope's tabulated quadrupole moment Q (Stone, IAEA, INDC(NDS)-0833, 2021).", "Spin–orbit coupling is left out, which can move the gradients at and beside Ta. In our tests it moved some heavy elements' by next to nothing, and Bi's in Bi₂Se₃ by over half."], "caution": "Some of these results are doubtful; see the notes after them.", "structure": {"cell": {"a": 6.058, "c": 4.071}, "sites": [["Ta", "4g", 0.1604, 0.6604, 0], ["Ru", "2b", 0, 0, 0.5], ["Si", "4h", 0.362, 0.862, 0.5]], "relaxed_in": "r²SCAN", "starting_structure": "a calculated one from the Alexandria database"}, "values": {"sites": {"Ta": {"Vzz_1e21_V_per_m2": -16.5, "asymmetry": 0.37, "isotope": "181Ta", "quadrupole_coupling_size_MHz": 1261, "highest_NQR_line_MHz": 266}, "Ru": {"Vzz_1e21_V_per_m2": -0.94, "asymmetry": 0.0, "Vzz_axis": "along c", "isotope": "101Ru", "quadrupole_coupling_size_MHz": 10.4, "highest_NQR_line_MHz": 3.12}, "Si": {"Vzz_1e21_V_per_m2": 2.36, "asymmetry": 0.97}}}, "ground_state": {"method": "r²SCAN", "program": "dft", "energy_above_hull_meV_per_atom": 72, "magnetic_order": "none"}, "notes_on_the_results": {"notes": ["By Löwdin's projections, Ru's d orbitals hold 7.50 electrons, and dxy + dx²−y² − (dxz + dyz)/2 − dz² is −0.14, with z along the axis of Vzz. These counts move charge from anions to cations, so they compare only between sites with like neighbours, and to about 0.03 electron. A positive imbalance makes Vzz more positive, but uneven p orbitals, which aren't counted, often outweigh it.", "At Ta and Si, a coarser mesh of k-points may change the gradient by up to a quarter, or by 0.04 × 10²¹ V/m² where it is small.", "Where the asymmetry is near 1, Vzz's sign and axis say little."]}, "run_times": {"this_property": ["r²SCAN single point with electric field gradients (10 atoms, 2,600 k-points): 13 s on 16 vCPUs (AMD EPYC).", "r²SCAN single point with electric field gradients (10 atoms, 1,296 k-points): 22 s on 4 vCPUs (AMD EPYC).", "r²SCAN single point (10 atoms, 588 k-points): 20 s on 4 vCPUs (AMD EPYC).", "Together these used 6.3 vCPU-minutes."]}}